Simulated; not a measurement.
{"series": "Asymmetric high-angle grain boundaries in Ru2Al3 (Os2Al3 type)", "what_changes": "the misorientation and the plane, drawn at random from those that fit a small cell, and not from a real film's", "about": "These values are gathered from the members' own records, and the series may have further members that aren't given here. A pair of members is compared in the methods that have both. The methods disagree on it if two put it in opposite orders, each by more than any stated margin, and it's otherwise too close to tell if one is within that margin. Signs are counted likewise. A percentage is null where the mean size is within the margin. Agreement between methods doesn't show that they're right.", "quantities": [{"quantity": "the specific resistance at 300 K, in fΩ m²", "methods_and_checks": ["Plane-wave DFT, of one flat boundary in a small repeat, which r²SCAN relaxed from learned potentials' proposals. A resistance is from the Landauer transmission, and leaves out the perfect crystals' ballistic one. We found no usable measurement of the resistance of a boundary or fault in such a compound. On elemental metals' clean boundaries this method missed its lab check, as in earlier studies, since real polycrystals resisted up to several times as much. These energies haven't been compared with measurements."], "members": [{"member": "asymmetric 44° boundary (1 0 1)/(4 3 -5)", "r²SCAN": 2.36, "PBEsol": 2.27, "LAK": 2.47}, {"member": "asymmetric 50° boundary (1 2 -5)/(-1 1 -4)", "note": "In r²SCAN another form, within 0.03 J/m² of this one, resists 5% less. In r²SCAN, PBEsol and LAK: a crystal's potential in the slab strays from its bulk's by over 0.15 eV somewhere, so the slab may be too short.", "r²SCAN": 2.97, "PBEsol": 2.83, "LAK": 3.17}, {"member": "asymmetric 68° boundary (1 -3 10)/(1 -1 -6)", "note": "Fewer than two of the independent searches ended on a form that r²SCAN puts within 0.03 J/m² of this one, so a lower one may well exist. In r²SCAN another form, within 0.03 J/m² of this one, resists 7% more.", "r²SCAN": 2.8, "PBEsol": 2.72, "LAK": 2.93}, {"member": "asymmetric 70° boundary (1 0 1)/(-5 -1 -2)", "note": "In r²SCAN another form, within 0.01 J/m² of this one, resists 8% more.", "r²SCAN": 2.92, "PBEsol": 2.81, "LAK": 3.08}, {"member": "asymmetric 78° boundary (1 -2 11)/(6 1 -11)", "note": "In r²SCAN another form, within 0.01 J/m² of this one, resists 8% less.", "r²SCAN": 3.89, "PBEsol": 3.66, "LAK": 4.15}, {"member": "asymmetric 80° boundary (5 1 2)/(1 -1 -10)", "note": "In r²SCAN another form, within 0.01 J/m² of this one, resists 10% more.", "r²SCAN": 3.44, "PBEsol": 3.34, "LAK": 3.55}, {"member": "asymmetric 82° boundary (2 -1 -3)/(-3 1 -16)", "note": "In r²SCAN another form, within 0.02 J/m² of this one, resists 17% less.", "r²SCAN": 3.7, "PBEsol": 3.59, "LAK": 3.79}, {"member": "asymmetric 90° boundary (1 0 -3)/(-5 3 6)", "r²SCAN": 2.89, "PBEsol": 2.79, "LAK": 3.04}], "agreement": {"margin": 0.1, "all methods": {"on_each_member's_sign": {"agree": 8, "disagree": 0}, "on_each_pair's_order": {"agree": 22, "disagree": 0, "too_close_to_tell": 6}}, "PBEsol against r²SCAN": {"on_each_member's_sign": {"agree": 8, "disagree": 0}, "on_each_pair's_order": {"agree": 22, "disagree": 0, "too_close_to_tell": 6}, "mean_difference": -0.12, "mean_absolute_difference_as_percent_of_the_mean_size": 3.8, "mean_absolute_difference_in_changes_between_members_as_percent_of_their_mean_size": 7.9}, "LAK against r²SCAN": {"on_each_member's_sign": {"agree": 8, "disagree": 0}, "on_each_pair's_order": {"agree": 24, "disagree": 0, "too_close_to_tell": 4}, "mean_difference": 0.151, "mean_absolute_difference_as_percent_of_the_mean_size": 4.8, "mean_absolute_difference_in_changes_between_members_as_percent_of_their_mean_size": 10.7}}}, {"quantity": "the energy, in J/m²", "methods_and_checks": ["Plane-wave DFT, of one flat boundary in a small repeat, which r²SCAN relaxed from learned potentials' proposals. A resistance is from the Landauer transmission, and leaves out the perfect crystals' ballistic one. We found no usable measurement of the resistance of a boundary or fault in such a compound. On elemental metals' clean boundaries this method missed its lab check, as in earlier studies, since real polycrystals resisted up to several times as much. These energies haven't been compared with measurements."], "members": [{"member": "asymmetric 44° boundary (1 0 1)/(4 3 -5)", "r²SCAN": 1.71, "PBEsol": 1.59, "RPBE": 1.43}, {"member": "asymmetric 50° boundary (1 2 -5)/(-1 1 -4)", "note": "In r²SCAN another form, within 0.03 J/m² of this one, resists 5% less. In r²SCAN, PBEsol and LAK: a crystal's potential in the slab strays from its bulk's by over 0.15 eV somewhere, so the slab may be too short.", "r²SCAN": 1.82, "PBEsol": 1.73, "RPBE": 1.54}, {"member": "asymmetric 68° boundary (1 -3 10)/(1 -1 -6)", "note": "Fewer than two of the independent searches ended on a form that r²SCAN puts within 0.03 J/m² of this one, so a lower one may well exist. In r²SCAN another form, within 0.03 J/m² of this one, resists 7% more.", "r²SCAN": 1.67, "PBEsol": 1.57, "RPBE": 1.41}, {"member": "asymmetric 70° boundary (1 0 1)/(-5 -1 -2)", "note": "In r²SCAN another form, within 0.01 J/m² of this one, resists 8% more.", "r²SCAN": 1.57, "PBEsol": 1.46, "RPBE": 1.31}, {"member": "asymmetric 78° boundary (1 -2 11)/(6 1 -11)", "note": "In r²SCAN another form, within 0.01 J/m² of this one, resists 8% less.", "r²SCAN": 1.6, "PBEsol": 1.5, "RPBE": 1.35}, {"member": "asymmetric 80° boundary (5 1 2)/(1 -1 -10)", "note": "In r²SCAN another form, within 0.01 J/m² of this one, resists 10% more.", "r²SCAN": 1.77, "PBEsol": 1.65, "RPBE": 1.48}, {"member": "asymmetric 82° boundary (2 -1 -3)/(-3 1 -16)", "note": "In r²SCAN another form, within 0.02 J/m² of this one, resists 17% less.", "r²SCAN": 1.72, "PBEsol": 1.64, "RPBE": 1.46}, {"member": "asymmetric 90° boundary (1 0 -3)/(-5 3 6)", "r²SCAN": 1.67, "PBEsol": 1.59, "RPBE": 1.42}], "agreement": {"margin": 0.03, "all methods": {"on_each_member's_sign": {"agree": 8, "disagree": 0}, "on_each_pair's_order": {"agree": 22, "disagree": 0, "too_close_to_tell": 6}}, "PBEsol against r²SCAN": {"on_each_member's_sign": {"agree": 8, "disagree": 0}, "on_each_pair's_order": {"agree": 22, "disagree": 0, "too_close_to_tell": 6}, "mean_difference": -0.1, "mean_absolute_difference_as_percent_of_the_mean_size": 5.9, "mean_absolute_difference_in_changes_between_members_as_percent_of_their_mean_size": 19.4}, "RPBE against r²SCAN": {"on_each_member's_sign": {"agree": 8, "disagree": 0}, "on_each_pair's_order": {"agree": 22, "disagree": 0, "too_close_to_tell": 6}, "mean_difference": -0.266, "mean_absolute_difference_as_percent_of_the_mean_size": 15.7, "mean_absolute_difference_in_changes_between_members_as_percent_of_their_mean_size": 17.6}}}]}